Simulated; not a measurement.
{"formula": "SmTbY2N4", "space_group": "P2/m", "property": "refractive index and optical absorption", "method": {"name": "r²SCAN by independent particles, moved to HSE06's gap, without excitons, local fields, phonons or spin–orbit coupling", "program": "our DFT code", "known_error": "We have no test with 4f electrons held in the core, and in our tests on 54 other crystals with direct gaps over 1.2 eV, it missed the refractive index measured below the gap by 3% on average."}, "notes": ["The onsets share the error of HSE06's gap. In our tests on six semiconductors with 4f electrons in the core, HSE06's gap was narrower than the measured one, mostly an edge of absorption, by 0.35 eV on average and by up to 0.6.", "The remaining notes are on the crystal's structure and ground state.", "Sm and Tb are calculated as trivalent, with their 4f electrons held in the core, so those moments and levels are left out. Their PAW files are pslibrary's, regenerated with an added f projector that was set by agreement with VASP.", "Sm's empty 4f level may really lie below the conduction band, and narrow the gap."], "caution": "Some of these results are doubtful; see the notes after them.", "structure": {"cell": {"a": 6.056, "b": 3.496, "c": 6.055, "beta": 109.46}, "sites": [["Sm", "1a", 0, 0, 0], ["Tb", "1f", 0, 0.5, 0.5], ["Y", "1e", 0.5, 0.5, 0], ["Y", "1g", 0.5, 0, 0.5], ["N", "2m", 0.2529, 0, 0.7485], ["N", "2n", 0.2548, 0.5, 0.2541]], "relaxed_in": "r²SCAN", "starting_structure": "a calculated one from the Alexandria database"}, "values": {"refractive_index_at_long_wavelengths": 3.09, "electronic_permittivity": 9.58, "refractive_index_at_589_nm": 2.89, "birefringence_at_long_wavelengths": 0.005, "birefringence_at_589_nm": 0.008, "abbe_number": null, "onset_of_direct_absorption_at_1_per_μm_eV": 1.16, "onset_above_band_gap_eV": 0.28, "onset_of_direct_absorption_at_10_per_μm_eV": 1.32, "direct_absorption_at_589_nm_per_μm": 21, "efficiency_of_an_ideal_solar_cell_0.5_μm_thick_by_direct_absorption_percent": 23.6}, "ground_state": {"method": "r²SCAN", "program": "our DFT code", "energy_above_hull_meV_per_atom": 7, "magnetic_order_without_4f_moments": "none"}, "notes_on_the_results": {"notes": ["Every transition is moved up by 0.49 eV, which makes the least direct gap 0.89 eV, as in HSE06. That is also its band gap, to within 0.02 eV.", "The transition across r²SCAN's least direct gap, at Γ, is weak: its Kane energy 2|p|²/m is 0.05 eV, as a mean over polarisations. That is summed over the 3 transitions within about 0.03 eV of the lowest. The first transition at that point whose mean Kane energy is 1 eV or more lies 0.34 eV higher.", "The polarisations' onsets lie close together: their spread, from where one reaches 1 per μm to where all do, is 0.02 eV.", "Up to 8 eV, the mean ε₂, smoothed by 0.1 eV, has a peak of 6.3 at 1.6 eV.", "Light of 589 nm lies above the direct gap, so the index there is the real part of a complex one, which we haven't tested and which can change fast with the wavelength. The mean index doesn't rise from 656 nm to 486, where it is 3.02 and 2.71, so it has no Abbe number.", "Sunlight (AM1.5G) offers 52.1 mA/cm² above the band gap of 0.88 eV, of which a film 500 nm thick on a mirror, with no reflection at its front, absorbs 43.2. With only the radiative loss of a perfect absorber with that gap, a film's efficiency would be 23.6%. That is as uncertain as the absorption near the edge.", "The shift exceeds the gap that it corrects, so the strength of the absorption near the edge is uncertain. The 4f electrons of Sm and Tb are held in the core, so every transition from or to them is missing, and the real crystal can absorb light below these onsets.", "The remaining notes are on the crystal's structure and ground state.", "In r²SCAN, a gap as narrow as this crystal's is often half the real one, or less."]}, "run_times": {"this_property": ["Our DFT code, HSE06 single point with band energies (8 atoms, 128 k-points, bands at 1 k-point): 61 s on 16 vCPUs (Intel Xeon).", "Our DFT code, r²SCAN single point with independent-particle optics (8 atoms, 250 k-points, 78 bands, k·p interpolation between the k-points): 99 s on 4 vCPUs (Intel Xeon).", "Our DFT code, r²SCAN single point with independent-particle optics (8 atoms, 250 k-points, 1 k-point for the optics, 31 empty bands): 36 s on 4 vCPUs (Intel Xeon).", "Together these used 25 vCPU-minutes."]}}